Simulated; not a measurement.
{"fragment": "cyclo[CH(CH2CH3)CH2CH2CH2CH2CH2]", "formula": "C8H16", "face": "Ru(0001)", "about": "Part of a network of reactions for the thermal atomic layer deposition of Ru on itself. The slab was cut from the crystal at rev-vdW-DF2's lattice (a = 2.711, c = 4.276 Å), and is 6.4 Å thick, with its lowest 50% of atoms held. In rev-vdW-DF2's tests of this slab with Cl, CO and an adatom, a finer k-mesh than the energies' moved an energy of adsorption by up to 0.01 eV (0.5%), a wider cell (where the site was the same) by 0.01 eV (0.6%), and more held layers by 0.07 eV (3.3%), where the percentages are of those energies' mean size.", "method": "Plane-wave PAW DFT. rev-vdW-DF2 made the structures and vibrations, from starts that learned potentials proposed, and r²SCAN+rVV10, optB88-vdW and RPBE are single points on those structures. optB88-vdW is close kin to rev-vdW-DF2, so their agreement shows little, and RPBE has no dispersion, so it binds large fragments too weakly. A star marks what is adsorbed. Each fragment is alone in its cell on a clean face, where a film that grows is crowded and rough. Energies are electronic, with no zero-point energy unless they say so. The slab is Ru64, with its lowest 32 atoms held, in a cell of 1.02 nm² by 25 Å, with a dipole correction. Its k-mesh is 2×2 shifted for structures and 3×3 shifted for energies, which are extrapolated from a Gaussian smearing of 0.2 eV. Each energy had a search for lower electronic states. rev-vdW-DF2's also tested for a magnet, and the other methods have spin only where it found one. Free molecules and solids were relaxed in rev-vdW-DF2 too, in cells and meshes of their own, and each method has one cutoff for them and the slab. Atoms count as bonded within 1.22 times the sum of their covalent radii plus 0.1 Å, and hollows of different stacking aren't told apart. Wavenumbers are with the slab held still, so by the reduced mass the stretch of a bond to one of its atoms is too low, by up to about half where that atom is much the lighter.", "search": "The learned potential PET-MAD relaxed 64 starts, which were made by docking it at random sites. It then tried 32 changes to the lowest. Another learned potential relaxed 96 more starts. DFT relaxed 3 of the proposed structures.", "known_errors": ["Against 9 binding energies of H, O and small molecules on Ru, Rh and Ir, derived from measurements, the mean absolute error was 0.33 eV (29% of the mean size) in rev-vdW-DF2, 0.49 (43%) in r²SCAN+rVV10, 0.33 (29%) in optB88-vdW and 0.29 (25%) in RPBE. In rev-vdW-DF2, all of them were too strong. RPBE's error is mostly that of NH₃ and two alkanes, which it binds too weakly or not at all. In rev-vdW-DF2, 7 differences between them of over 0.2 eV (0.61 on average) were 25% off, and 100% had the right sign. So rev-vdW-DF2 missed our pass mark (0.2 eV and 25%, with differences under 50% off and 85% right in sign). Trends between faces are barely tested. No measured case had a halogen, a precursor or a large ligand, or was on Mo or a compound.", "A random 75 early fragments were searched again, about three times as hard and from another seed. In rev-vdW-DF2 that found a state over 0.1 eV lower (3% of a mean formation energy) in 6 of them, by at most 0.8 eV. The larger ones among them had had about 50 to 65 starts on PET-MAD, where later ones have 112."], "adsorption_energy_eV": {"reaction": "cyclo[CH(CH2CH3)CH2CH2CH2CH2CH2](g) → cyclo[CH(CH2CH3)CH2CH2CH2CH2CH2]*", "rev-vdW-DF2": -0.92, "r²SCAN+rVV10": -1.17, "optB88-vdW": -1.04, "RPBE": 0.57, "range": "1.74 eV, 188% of their mean size (0.25 eV without RPBE)", "signs": "differ, but only by RPBE's"}, "formation_energy_eV": {"reaction": "8 CH4(g) → cyclo[CH(CH2CH3)CH2CH2CH2CH2CH2]* + 8 H2(g)", "rev-vdW-DF2": 4.08, "r²SCAN+rVV10": 4.54, "optB88-vdW": 3.98, "RPBE": 6.87, "range": "2.89 eV, 59% of their mean size (0.56 eV without RPBE)", "signs": "agree"}, "desorption": {"about": "Whole, by detailed balance with an ideal gas, assuming that every collision sticks with no barrier, on 15 sites a nm². It may react sooner. The adsorbate's atoms vibrate harmonically on a rigid slab, with imaginary modes and those under 50 cm⁻¹ raised to that, which understates the entropy of what is loosely bound.", "°C": [200, 300, 400], "rev-vdW-DF2_zero_point_change_on_adsorbing_eV": -0.11, "free_energy_of_adsorption_at_10_Pa_eV": {"rev-vdW-DF2": [0.27, 0.53, 0.79], "r²SCAN+rVV10": [0.03, 0.29, 0.54], "optB88-vdW": [0.15, 0.41, 0.67]}, "log10_rate_constant_per_s": {"rev-vdW-DF2": [6.8, 8.5, 9.7], "r²SCAN+rVV10": [4.2, 6.4, 7.9], "optB88-vdW": [5.5, 7.5, 8.8], "range": [2.6, 2.1, 1.8]}, "unbound_at_this_structure_or_too_weakly_bound_for_a_rate_in": ["RPBE"]}, "in_rev-vdW-DF2": {"bonded": "no bond to the slab", "bonds_to_the_slab_Å": "none, and the nearest contact is 2.10 Å", "own_bonds_Å": {"C1–C5": 1.52, "C5–C8": 1.53, "C8–H9": 1.14, "C8–C10": 1.53, "C10–C13": 1.53, "C13–C16": 1.52, "C16–C19": 1.52, "C8–C22": 1.53, "C19–C22": 1.52}, "bader_charge_e": 0.03, "bader_charges_e": {"C1": 0.02, "C5": 0.05, "C8": 0.05, "C10": 0.04, "C13": 0.04, "C16": 0.04, "C19": 0.04, "C22": 0.04}, "work_function_eV": {"clean": 5.3, "with_it": 4.24}, "largest_move_of_a_slab_atom_Å": 0.02, "wavenumbers_cm-1": "44 47 57 78 89 104 126 152 212 230 244 321 360 422 433 448 515 723 741 761 824 839 849 896 903 936 987 992 1019 1026 1068 1078 1098 1123 1139 1152 1178 1209 1226 1243 1263 1277 1302 1304 1317 1327 1335 1339 1347 1358 1390 1408 1413 1419 1430 1435 2487 2599 2629 2764 2888 2889 2894 2904 2921 2928 2948 2952 2969 2970 2971 3015", "poses_and_their_eV_above_it_on_the_structures_mesh": [["no bond to the slab", 0.0], ["no bond to the slab", 0.06]], "structure_Å": "C1 0.00 0.00 3.40; H2 -0.86 -0.30 4.01; H3 -0.33 -0.11 2.34; H4 0.19 1.07 3.56; C5 1.24 -0.84 3.67; H6 2.11 -0.40 3.14; H7 1.48 -0.80 4.75; C8 1.14 -2.31 3.26; H9 1.07 -2.32 2.12; C10 -0.12 -3.03 3.75; H11 -0.16 -2.96 4.85; H12 -1.02 -2.52 3.37; C13 -0.16 -4.49 3.33; H14 -0.25 -4.53 2.21; H15 -1.07 -4.99 3.70; C16 1.10 -5.26 3.73; H17 1.06 -6.29 3.34; H18 1.14 -5.34 4.84; C19 2.35 -4.55 3.23; H20 2.35 -4.61 2.10; H21 3.27 -5.08 3.53; C22 2.41 -3.08 3.63; H23 2.55 -3.01 4.72; H24 3.28 -2.59 3.16"}, "run_times": ["a search for a fragment's poses with the learned potential PET-MAD (88 atoms): 273 s on 16 vCPUs (AMD EPYC).", "relaxations with a learned potential, and not DFT (88 atoms): 18 s on one shared H100.", "rev-vdW-DF2 relaxation of a slab, 4 runs (64 to 88 atoms): 29 to 153 s each on 16 vCPUs (AMD EPYC).", "rev-vdW-DF2 single point on a slab, with a search for lower electronic states, 3 runs (64 to 88 atoms): 18 to 319 s each on 16 vCPUs (AMD EPYC).", "r²SCAN+rVV10 single point on a slab, with a search for lower electronic states, 2 runs (64 to 88 atoms): 115 to 151 s each on 16 vCPUs (AMD EPYC).", "optB88-vdW single point on a slab, with a search for lower electronic states, 2 runs (64 to 88 atoms): 35 to 52 s each on 16 vCPUs (AMD EPYC).", "RPBE single point on a slab, with a search for lower electronic states, 2 runs (64 to 88 atoms): 31 to 46 s each on 16 vCPUs (AMD EPYC).", "rev-vdW-DF2 force constants of an adsorbate by finite differences in the DFT code, 4 runs (88 atoms): 444 to 565 s each on 16 vCPUs (AMD EPYC)."]}